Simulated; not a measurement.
{"formula": "LiCaRhF6", "space_group": "P-31c", "property": "electric field gradients and quadrupole couplings", "method": {"name": "r²SCAN", "program": "dft", "known_error": "In our tests on 74 crystals, 83 quadrupole couplings of various elements lay typically 10% from the measured ones, and within 25% four times in five, though small ones can be far off."}, "notes": ["The gradients are for atoms at rest. Vzz is the tensor's principal value of largest size. A coupling is the size of eQVzz/h, for the isotope's tabulated quadrupole moment Q (Stone, IAEA, INDC(NDS)-0833, 2021).", "The remaining notes are on the crystal's structure and ground state.", "In our tests on compounds of Rh, Ir, Pd, Pt or Au with oxygen or a halogen, the gap in r²SCAN was typically 30 to 50% narrower than HSE06's, which may itself be too wide."], "structure": {"cell": {"a": 5.14, "c": 9.891}, "sites": [["Li", "2c", "1/3", "2/3", 0.25], ["Ca", "2b", 0, 0, 0], ["Rh", "2d", "2/3", "1/3", 0.25], ["F", "12i", 0.0054, 0.3539, 0.6387]], "relaxed_in": "r²SCAN", "starting_structure": "a guess, made by putting other elements into another crystal's structure, and relaxing or resizing it with learned potentials"}, "values": {"sites": {"Li": {"Vzz_1e21_V_per_m2": -0.024, "asymmetry": 0.0, "Vzz_axis": "along c", "isotope": "7Li", "quadrupole_coupling_size_MHz": 0.023, "highest_NQR_line_MHz": 0.012}, "Ca": {"Vzz_1e21_V_per_m2": -1.25, "asymmetry": 0.0, "isotope": "43Ca", "quadrupole_coupling_size_MHz": 1.23, "highest_NQR_line_MHz": 0.263}, "Rh": {"Vzz_1e21_V_per_m2": -1.0, "asymmetry": 0.0}, "F": {"Vzz_1e21_V_per_m2": 13.8, "asymmetry": 0.25}}}, "ground_state": {"method": "r²SCAN", "program": "dft", "energy_above_hull_meV_per_atom": 0, "magnetic_order": "none"}, "run_times": {"this_property": ["r²SCAN single point with electric field gradients (18 atoms, 256 k-points): 22 s on 4 vCPUs (Intel Xeon)."]}}